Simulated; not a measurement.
{"title": "Oxidant's insertion, on α-cristobalite SiO₂(101) with 4.9 single silanols per nm²: first SiH₂I₂ binds at O–H and loses I as HI; and in this step N₂O puts one oxygen into the grafted atom's bond to H", "sort": "oxidant's insertion", "process": "Steps of this sort occur in a co-reactant's half-cycle of atomic layer deposition. These molecules and this surface are one of many combinations that were calculated for comparison, and need not be a working process.", "equation": "O–SiH₂I* + N₂O → O–SiHI(OH)* + N₂", "notation": "A star marks what is bound to the surface. The atoms before a grafted atom count the surface's hydrogens that its ligands have taken, and it may be bonded to more.", "surface": "α-cristobalite SiO₂(101) with 4.9 single silanols per nm², carrying the product of O–H* + SiH₂I₂ → O–SiH₂I* + HI. Its Si atom is bonded to one O of the face's own", "molecules": ["SiH₂I₂, diiodosilane", "N₂O, nitrous oxide"], "series": [{"series": "on α-cristobalite SiO₂(101) with 4.9 single silanols per nm²: first SiH₂I₂ binds at O–H and loses I as HI; and in this step a molecule puts one oxygen into the grafted atom's bond to H", "what_changes": "the molecule", "here": "N₂O"}], "method": {"slab": "The slab was cut from the bulk crystal, with two sheets of tetrahedra. Its lowest layers are held at the bulk's places, and their cut bonds are capped with H. Its top was annealed with the learned potential PET-MAD-S 1.6, and r²SCAN+rVV10 then chose among several forms. The cell has r²SCAN+rVV10's own lattice constants. For this record DFT relaxed all but the 40 held atoms of the slab's 115 (Si₃₃H₁₇O₆₄I), in a periodic cell of 12.86 by 12.86 Å at 99° (1.63 nm²) that is 22.5 Å high. Any DFT that went into making the slab beforehand, as for its lattice constants, was done in our DFT code, another plane-wave PAW code.", "dft": "Plane-wave PAW DFT in VASP 6.6.1, with a cutoff of 500 eV, the Γ point alone, Gaussian smearing of 0.01 eV and a dipole correction. Each gas is one molecule in a box, at the same cutoff. The PAW datasets are VASP's H_GW, I, N_GW_new, O_GW_new and Si, whose projectors are applied in real space on slabs. Structures were converged on r²SCAN+rVV10's own forces, to 0.03 eV/Å unless a doubt says otherwise, by our optimiser, in which a learned potential only chooses the next point. Each energy is then a single point from a fresh start, with its total moment held at a whole number. Where a closed shell on a slab had orbitals that polarise easily, or a narrow gap, a start with opposed moments was tried too, and a triplet if that won, if the gap was narrow or, in r²SCAN+rVV10, if one atom had filled and empty levels close together. A molecule with a small gap was tried at other total moments. Other methods began from r²SCAN+rVV10's moments, and on a slab kept an open shell's total. The lowest state is given, and that search can miss a lower one. The values in HSE06-D3(BJ), rev-vdW-DF2 and RPBE are such single points on r²SCAN+rVV10's structures, and not those methods' own minima or saddles. RPBE has no dispersion term, so can put a state that dispersion binds, as it does a large adsorbed molecule, far too high. Short launches in RPBE start each run, seed its spins, and print the charges of r²SCAN+rVV10's orbitals, which they then hold still. Their energies and forces, of which VASP can warn, aren't used.", "search": "Paths were searched with the potential PET-MAD (PET-MAD-S 1.6, learned from r²SCAN without spin), with D3(BJ) added. From 2 choices of reacting atoms it relaxed 324 poses with the bonds half made, tried to climb from 40 of them to saddles, and drove the bonds from 20 other starts, and found 27 paths, repeats included. A second learned potential made 178 further searches for saddles and relaxed 200 poses of the adsorbed gas. 10 of the lowest paths were then tried in DFT. The record gives one that runs downhill from the gas if there is one, and otherwise the lowest, preferring those without side reactions. Each saddle has a negative curvature in DFT, and was followed down on both sides. A lower path, or another reaction altogether, may exist. Any barrier between the gas and the path's start wasn't searched for in DFT.", "clusters": "A value “on a cluster” is the slab's in HSE06-D3(BJ), plus the named method's less HSE06-D3(BJ)'s on H3IN2O2Si, which is cut from each structure around the reacting atoms, with H on its 1 cut bonds. A gas is its own cluster. Those runs are PySCF's, all-electron and scalar-relativistic (X2C), with density fitting and no counterpoise correction. The functionals are in x2c-TZVPPall with added diffuse functions, and the VV10 and rVV10 terms are evaluated on densities that were converged without them. CCSD(T) is on restricted Hartree–Fock orbitals in x2c-TZVPPall, with a frozen core, and without the empty natural orbitals that MP2 and HSE06 hardly fill. MP2 adds those orbitals and the step to x2c-QZVPPall with diffuse functions, without extrapolating. Whatever the cluster leaves out, such as most of a molecule's binding by dispersion, stays the hybrid's. As a test of the cut, the change from r²SCAN+rVV10 to HSE06-D3(BJ) in the barrier differs by 0.09 eV between cluster and slab, or 5% of that value. In six other cases, ωB97M-V's values on a cluster lay a mean 0.07 eV (6%) from its values on the whole slab in our DFT code, mostly binding more, and 0.19 eV (25%) for one adsorption.", "zero_point_terms": "They are harmonic, from the vibrations of 8 atoms at and around the reacting bonds, with all the others held. Each is for r²SCAN+rVV10's own states, and needn't suit a method whose value is between others. DFT's are from central differences of 0.03 Å, which soften the turning of an X–H, so that a free H₂'s or HF's reads up to about 200i cm⁻¹. "}, "known_errors": ["This sort of step hasn't been checked against measurements. Where 17 of our saddles' energies from the gas were set against experiments, mostly for small molecules on silicon and metals, r²SCAN+rVV10 was off by 0.38 eV on average (70% of their mean size), and too low in 16. On the same structures the error was 0.30 eV (55%) in rev-vdW-DF2, 0.28 eV (51%) in RPBE. These checks, and any counts of repeated searches, are from calculations in our DFT code, another code. On our DFT code's structures for 81 cases, VASP's barriers and energies differed from that code's by a mean 0.016 eV in r²SCAN+rVV10 (1.4% of their mean size), by 0.009 eV or less in HSE06-D3(BJ) and RPBE (under 1%), and by 0.031 eV in rev-vdW-DF2 (3%). In the 38 quickest of 64 cases that were repeated whole, r²SCAN+rVV10's values differed by a median 0.013 eV (1%). But three of those searches ended with another path or site, and had values up to fourfold, or 1.5 eV, apart.", "In 97 random steps of this kind, searched with one potential, a second search with twice the tries found a path more than 0.1 eV lower, or one with no barrier, in 16, where barriers averaged 0.9 eV. Three slower ones hadn't ended, and neither search can find a mechanism that wasn't among its routes.", "In our DFT code, a finer k-mesh moved barriers and reaction energies by under 0.01 eV on average (under 1%), and by 0.17 eV at most.", "Energies are electronic ones, extrapolated to no smearing, with no zero-point, thermal or entropy terms and no spin–orbit coupling. They hold for this slab and coverage, and the slab's size wasn't varied for this case."], "reacting_bonds": {"site_and_mechanism": "with the oxygen entering the bond", "bonds_to_form": ["Si112–O118", "H113–O118"], "bonds_to_break": ["Si112–H113", "O118–N117"]}, "outcome": "One saddle was found on the path.", "values": [{"quantity": "barrier", "definition": "The energy of the saddle less that of the adsorbed complex. The path itself starts 0.07 eV above the latter, and no barrier between those two was calculated.", "eV": {"r²SCAN+rVV10": 1.87, "CCSD(T) on a cluster": 2.04, "HSE06-D3(BJ)": 2.04, "rev-vdW-DF2": 1.73, "RPBE": 1.82, "ωB97M-V on a cluster": 2.05}, "agreement": "The slab's 3 methods with dispersion span 0.31 eV, or 17% of r²SCAN+rVV10's value.", "zero_point_term_to_add_eV": {"r²SCAN+rVV10": -0.09}}, {"quantity": "saddle's energy from the gas", "definition": "The energy of the saddle less that of the reactants apart. It's negative where the saddle lies below the gas's level.", "eV": {"r²SCAN+rVV10": 1.55, "CCSD(T) on a cluster": 1.74, "HSE06-D3(BJ)": 1.74, "rev-vdW-DF2": 1.46, "RPBE": 1.93, "ωB97M-V on a cluster": 1.75}, "agreement": "The slab's 3 methods with dispersion agree on the sign, and span 0.28 eV, or 18% of r²SCAN+rVV10's value. RPBE, without dispersion, has the same sign as r²SCAN+rVV10.", "zero_point_term_to_add_eV": {"r²SCAN+rVV10": -0.07}}, {"quantity": "reverse barrier", "definition": "The energy of the saddle less that of the path's end.", "eV": {"r²SCAN+rVV10": 5.82, "CCSD(T) on a cluster": 6.59, "HSE06-D3(BJ)": 6.09, "rev-vdW-DF2": 5.42, "RPBE": 5.42, "ωB97M-V on a cluster": 6.61}, "agreement": "The slab's 3 methods with dispersion span 0.67 eV, or 12% of r²SCAN+rVV10's value.", "zero_point_term_to_add_eV": {"r²SCAN+rVV10": -0.1}}, {"quantity": "largest rise", "definition": "Each method's own largest rise from one state to a later one, between the reactants and the products, among the states that it calculated. In r²SCAN+rVV10 it's from the adsorbed complex to the saddle.", "eV": {"r²SCAN+rVV10": 1.87, "CCSD(T) on a cluster": 2.04, "HSE06-D3(BJ)": 2.04, "rev-vdW-DF2": 1.73, "RPBE": 1.93, "ωB97M-V on a cluster": 2.05}, "agreement": "The slab's 3 methods with dispersion span 0.31 eV, or 17% of r²SCAN+rVV10's value.", "zero_point_term_to_add_eV": {"r²SCAN+rVV10": -0.09}}, {"quantity": "adsorption energy", "definition": "The energy of the adsorbed complex less that of the reactants apart. It's negative where the gas binds, before it reacts. Only places near the reacting sites were searched.", "eV": {"r²SCAN+rVV10": -0.32, "CCSD(T) on a cluster": -0.3, "HSE06-D3(BJ)": -0.3, "rev-vdW-DF2": -0.27, "RPBE": 0.1, "ωB97M-V on a cluster": -0.3}, "agreement": "The slab's 3 methods with dispersion agree on the sign, and span 0.05 eV, or 16% of r²SCAN+rVV10's value. RPBE, without dispersion, has the opposite sign to r²SCAN+rVV10.", "zero_point_term_to_add_eV": {"r²SCAN+rVV10": 0.02}}, {"quantity": "reaction energy", "definition": "The energy of the products apart less that of the reactants apart. It's negative where the step releases energy. The surface after was relaxed from this path's end, and may not be in its lowest form.", "eV": {"r²SCAN+rVV10": -4.13, "CCSD(T) on a cluster": -4.72, "HSE06-D3(BJ)": -4.21, "rev-vdW-DF2": -3.84, "RPBE": -3.64, "ωB97M-V on a cluster": -4.73}, "agreement": "The slab's 3 methods with dispersion agree on the sign, and span 0.37 eV, or 9% of r²SCAN+rVV10's value. RPBE, without dispersion, has the same sign as r²SCAN+rVV10.", "zero_point_term_to_add_eV": {"r²SCAN+rVV10": 0.01}}, {"quantity": "reaction energy to the lowest product found", "definition": "The same equation's energy, to the lowest product of a separate search over sites and conformers, which a learned potential proposed and DFT relaxed. No path to that product was calculated. This case's series take this value. Its route or site, before it relaxed: with the oxygen entering the bond. In it Si112 is bonded to H114, O105, O118 and I115; H113 is bonded to O118; O118 is bonded to H113 and Si112.", "eV": {"r²SCAN+rVV10": -4.24, "HSE06-D3(BJ)": -4.31, "rev-vdW-DF2": -3.95, "RPBE": -3.74}, "agreement": "The slab's 3 methods with dispersion agree on the sign, and span 0.36 eV, or 8% of r²SCAN+rVV10's value. RPBE, without dispersion, has the same sign as r²SCAN+rVV10."}, {"quantity": "reaction energy before anything leaves", "definition": "The energy of the path's end less that of the reactants apart.", "eV": {"r²SCAN+rVV10": -4.27, "CCSD(T) on a cluster": -4.85, "HSE06-D3(BJ)": -4.35, "rev-vdW-DF2": -3.96, "RPBE": -3.49, "ωB97M-V on a cluster": -4.86}, "agreement": "The slab's 3 methods with dispersion agree on the sign, and span 0.39 eV, or 9% of r²SCAN+rVV10's value. RPBE, without dispersion, has the same sign as r²SCAN+rVV10.", "zero_point_term_to_add_eV": {"r²SCAN+rVV10": 0.02}}, {"quantity": "desorption energy of what leaves", "definition": "The energy of the products apart less that of the path's end. It includes the surface's relaxation afterwards, and no barrier to it was searched for.", "eV": {"r²SCAN+rVV10": 0.14, "CCSD(T) on a cluster": 0.13, "HSE06-D3(BJ)": 0.14, "rev-vdW-DF2": 0.12, "RPBE": -0.15, "ωB97M-V on a cluster": 0.13}, "agreement": "The slab's 3 methods with dispersion agree on the sign, and span 0.02 eV, or 14% of r²SCAN+rVV10's value. RPBE, without dispersion, has the opposite sign to r²SCAN+rVV10.", "zero_point_term_to_add_eV": {"r²SCAN+rVV10": -0.01}}], "rate_constants": {"about": "log₁₀ of rates in s⁻¹ over one saddle at one site, by harmonic transition-state theory. Each takes its method's energies, and r²SCAN+rVV10's quantum vibrations of the atoms that the zero-point terms cover, with those under 50 cm⁻¹ raised to that. The spread is that of the methods with dispersion. It isn't the whole error, since tunnelling, other paths, anharmonic motion and the other atoms' entropy are left out. None is given where a barrier is too low for the theory, or from a molecule that the method binds by under 3kT. They haven't been checked against measurements, and aren't rates of growth or etching.", "tables": [{"of": "From the gas over the saddle. It's for a free site and an ideal gas at 1 Torr, and holds while adsorbed molecules mostly desorb again. None is given where they would mostly fill the site.", "rates": [{"celsius": 100, "log10_per_second": {"r²SCAN+rVV10": -17.3, "CCSD(T) on a cluster": -19.9, "HSE06-D3(BJ)": -19.9, "rev-vdW-DF2": -16.1, "RPBE": -22.4, "ωB97M-V on a cluster": -20.1}, "spread_in_decades": 4.0}, {"celsius": 200, "log10_per_second": {"r²SCAN+rVV10": -13.0, "CCSD(T) on a cluster": -15.0, "HSE06-D3(BJ)": -15.0, "rev-vdW-DF2": -12.0, "RPBE": -17.0, "ωB97M-V on a cluster": -15.1}, "spread_in_decades": 3.1}, {"celsius": 300, "log10_per_second": {"r²SCAN+rVV10": -10.1, "CCSD(T) on a cluster": -11.8, "HSE06-D3(BJ)": -11.7, "rev-vdW-DF2": -9.3, "RPBE": -13.4, "ωB97M-V on a cluster": -11.9}, "spread_in_decades": 2.6}, {"celsius": 400, "log10_per_second": {"r²SCAN+rVV10": -8.0, "CCSD(T) on a cluster": -9.5, "HSE06-D3(BJ)": -9.4, "rev-vdW-DF2": -7.3, "RPBE": -10.9, "ωB97M-V on a cluster": -9.6}, "spread_in_decades": 2.3}]}, {"of": "From the adsorbed complex over the saddle. The molecule can desorb instead, so this doesn't rank gases by how readily they react.", "rates": [{"celsius": 100, "log10_per_second": {"r²SCAN+rVV10": -11.8, "CCSD(T) on a cluster": -14.1, "HSE06-D3(BJ)": -14.1, "rev-vdW-DF2": -9.9, "RPBE": null, "ωB97M-V on a cluster": -14.2}, "spread_in_decades": 4.3}, {"celsius": 200, "log10_per_second": {"r²SCAN+rVV10": -6.7, "CCSD(T) on a cluster": -8.5, "HSE06-D3(BJ)": -8.5, "rev-vdW-DF2": -5.2, "RPBE": null, "ωB97M-V on a cluster": -8.6}, "spread_in_decades": 3.4}, {"celsius": 300, "log10_per_second": {"r²SCAN+rVV10": -3.3, "CCSD(T) on a cluster": -4.8, "HSE06-D3(BJ)": -4.8, "rev-vdW-DF2": -2.1, "RPBE": null, "ωB97M-V on a cluster": -4.9}, "spread_in_decades": 2.8}, {"celsius": 400, "log10_per_second": {"r²SCAN+rVV10": -1.0, "CCSD(T) on a cluster": -2.2, "HSE06-D3(BJ)": -2.2, "rev-vdW-DF2": 0.1, "RPBE": null, "ωB97M-V on a cluster": -2.3}, "spread_in_decades": 2.4}]}, {"of": "Backwards from the path's end over the saddle. The molecule can desorb instead, so this doesn't rank gases by how readily they react.", "rates": [{"celsius": 100, "log10_per_second": {"r²SCAN+rVV10": -65.6, "CCSD(T) on a cluster": -76.1, "HSE06-D3(BJ)": -69.3, "rev-vdW-DF2": -60.2, "RPBE": null, "ωB97M-V on a cluster": -76.4}, "spread_in_decades": 16.2}, {"celsius": 200, "log10_per_second": {"r²SCAN+rVV10": -49.4, "CCSD(T) on a cluster": -57.6, "HSE06-D3(BJ)": -52.2, "rev-vdW-DF2": null, "RPBE": null, "ωB97M-V on a cluster": -57.8}}]}]}, "notes": ["HSE06-D3(BJ)'s exact exchange is on VASP's coarser grid (PRECFOCK = Fast). "], "states": {"about": "All of these are r²SCAN+rVV10's, unless a key names another method. An atom's number is its place in the cell, and a bonded neighbour is any atom within about 1.3 times the sum of the covalent radii, which at a saddle can be a mere contact. Energies count from the surface before the step, with any arriving gas far away. An imaginary wavenumber is from DFT's curvature along a direction that the optimiser's model gave, so its size is roughly a lower limit. Stiff vibrations are the harmonic ones above 1300 cm⁻¹, of the atoms around the reacting bonds alone. A slab's gap and edges are those of the whole thin slab at its k-points, surface states and underside included, so they aren't the material's own. Where a molecule has no bound empty level, its LUMO is a state of its box. The dipole is the whole cell's, and is positive where its positive end is on top. Bader's charges are from VASP's smooth valence density, in basins that critic2 found, and in tests lay up to 0.23 e from those of our DFT code (about 6% of Si's, and 10% of H's). Bader's charges are left out where their basins were doubtful, and on a slab with covalent bonds between like atoms, where their signs can mislead. Hirshfeld's are on another scale, and are usually several times smaller. ", "in_order": [{"state": "the surface before the step", "is": "a minimum", "lengths_Å": {"Si112–H113": 1.47}, "stiff_vibrations_per_cm": [2262, 2278], "bonded_neighbours_Å": {"Si112": "H113 1.47, H114 1.47, O105 1.61, I115 2.47", "H113": "Si112 1.47"}, "bader_charges_e": {"Si112": 2.68, "H113": -0.62}, "hirshfeld_charges_e": {"Si112": 0.38, "H113": -0.07}, "gap_eV": {"r²SCAN+rVV10": 5.66, "HSE06-D3(BJ)": 6.29}, "band_edges_from_the_vacuum_eV": {"r²SCAN+rVV10": {"highest_filled": -7.12, "lowest_empty": -1.46}, "HSE06-D3(BJ)": {"highest_filled": -7.6, "lowest_empty": -1.3}}, "dipole_e_Å": 0.01}, {"state": "the arriving gas", "is": "a molecule of N₂O", "lengths_Å": {"O118–N117": 1.18}, "stiff_vibrations_per_cm": [1355, 2382], "bonded_neighbours_Å": {"N117": "N116 1.13, O118 1.18", "O118": "N117 1.18"}, "bader_charges_e": {"N117": 0.11, "O118": -0.4}, "hirshfeld_charges_e": {"N117": 0.21, "O118": -0.12}, "homo_lumo_gap_eV": {"r²SCAN+rVV10": 7.38, "HSE06-D3(BJ)": 8.59}}, {"state": "the adsorbed complex", "is": "a minimum off the path, the lowest that was found with the gas whole, which may lie at another site", "energy_eV": -0.32, "lengths_Å": {"O118–N117": 1.18, "O118–H102": 2.17, "N116–H110": 2.34}, "stiff_vibrations_per_cm": [1356, 2263, 2284, 2396], "bonded_neighbours_Å": {"H102": "O98 0.96", "H110": "O107 0.96", "N116": "N117 1.13", "N117": "N116 1.13, O118 1.18", "O118": "N117 1.18"}, "bader_charges_e": {"H102": 0.67, "H110": 0.67, "N116": 0.28, "N117": 0.14, "O118": -0.43, "sum over the atoms from the gas": 0.0}, "hirshfeld_charges_e": {"H102": 0.14, "H110": 0.15, "N116": -0.04, "N117": 0.23, "O118": -0.08}, "gap_eV": {"r²SCAN+rVV10": 5.06, "HSE06-D3(BJ)": 6.03}, "dipole_e_Å": 0.07}, {"state": "the path's start", "is": "a minimum", "energy_eV": -0.25, "lengths_Å": {"Si112–O118": 3.21, "H113–O118": 3.05, "Si112–H113": 1.47, "O118–N117": 1.18}}, {"state": "the saddle", "is": "a saddle", "energy_eV": 1.55, "lengths_Å": {"Si112–O118": 1.82, "H113–O118": 1.74, "Si112–H113": 1.53, "O118–N117": 1.51}, "angles_deg": {"H113–Si112–O118": 62, "N117–O118–Si112": 119, "Si112–H113–O118": 67, "N117–O118–H113": 168}, "imaginary_wavenumber_per_cm": 853, "stiff_vibrations_per_cm": [2001, 2266, 2271], "bonded_neighbours_Å": {"Si112": "H114 1.47, H113 1.53, O105 1.61, O118 1.82, I115 2.62", "H113": "Si112 1.53", "N117": "N116 1.11, O118 1.51", "O118": "N117 1.51, Si112 1.82"}, "bader_charges_e": {"Si112": 2.76, "H113": -0.4, "N117": 0.07, "O118": -0.63}, "hirshfeld_charges_e": {"Si112": 0.35, "H113": -0.02, "N117": 0.17, "O118": -0.1}, "gap_eV": {"r²SCAN+rVV10": 2.16, "HSE06-D3(BJ)": 2.9}, "dipole_e_Å": 0.09}, {"state": "the path's end", "is": "a minimum", "energy_eV": -4.27, "lengths_Å": {"Si112–O118": 1.6, "H113–O118": 0.97, "Si112–H113": 2.3, "O118–N117": 3.19}, "stiff_vibrations_per_cm": [2305, 2472, 3691], "bonded_neighbours_Å": {"Si112": "H114 1.46, O118 1.60, O105 1.61, I115 2.51", "H113": "O118 0.97", "N117": "N116 1.10", "O118": "H113 0.97, Si112 1.60"}, "hirshfeld_charges_e": {"Si112": 0.44, "H113": 0.14, "N117": 0.03, "O118": -0.29}, "gap_eV": {"r²SCAN+rVV10": 5.76, "HSE06-D3(BJ)": 6.57}, "dipole_e_Å": -0.11}, {"state": "the surface after the step", "is": "a minimum", "lengths_Å": {"Si112–O118": 1.6, "H113–O118": 0.97, "Si112–H113": 2.3}, "stiff_vibrations_per_cm": [2304, 3689], "bonded_neighbours_Å": {"Si112": "H114 1.46, O118 1.60, O105 1.61, I115 2.51", "H113": "O118 0.97", "O118": "H113 0.97, Si112 1.60"}, "bader_charges_e": {"Si112": 2.86, "H113": 0.7, "O118": -1.49}, "hirshfeld_charges_e": {"Si112": 0.45, "H113": 0.14, "O118": -0.29}, "gap_eV": {"r²SCAN+rVV10": 5.89, "HSE06-D3(BJ)": 6.54}, "band_edges_from_the_vacuum_eV": {"r²SCAN+rVV10": {"highest_filled": -7.45, "lowest_empty": -1.56}, "HSE06-D3(BJ)": {"highest_filled": -7.93, "lowest_empty": -1.39}}, "dipole_e_Å": -0.1}, {"state": "the leaving gas", "is": "a molecule of N₂", "stiff_vibrations_per_cm": [2479], "bonded_neighbours_Å": {"N117": "N116 1.10"}, "hirshfeld_charges_e": {"N117": 0.0}, "homo_lumo_gap_eV": {"r²SCAN+rVV10": 9.08, "HSE06-D3(BJ)": 10.75}}]}, "structures": {"about": "Positions in Å of the reacting groups and the atoms that hold them, with the vacuum along +z. The slab is periodic in its plane, so two bonded atoms may be printed a cell apart. The minima and saddles are r²SCAN+rVV10's.", "the path's start": "O105 4.93 11.68 14.26; Si112 5.31 10.94 15.65; H113 6.39 9.95 15.52; H114 5.54 11.95 16.71; I115 3.29 9.70 16.42; N116 7.89 14.74 15.37; N117 8.00 13.62 15.31; O118 8.11 12.45 15.24", "the saddle": "O105 4.86 11.71 14.24; Si112 5.44 11.19 15.65; H113 6.27 9.91 15.73; H114 5.31 12.17 16.74; I115 3.41 9.69 16.34; N116 7.96 13.75 15.63; N117 7.87 12.69 15.30; O118 7.24 11.32 15.40", "the path's end": "O105 4.90 11.62 14.25; Si112 5.24 10.94 15.67; H113 6.75 9.32 15.07; H114 5.38 11.96 16.71; I115 3.20 9.64 16.32; N116 8.21 13.02 15.59; N117 8.75 12.22 15.08; O118 6.54 10.01 15.72"}, "run_times": ["search for the lowest product with the learned potential PET-MAD and D3(BJ), 2 runs (117 to 118 atoms): 468 to 513 s each on 16 vCPUs (AMD EPYC).", "first guesses at the step's saddles with the learned potential PET-MAD and D3(BJ), 2 runs (117 to 118 atoms): 406 to 459 s each on 16 vCPUs (AMD EPYC).", "relaxations with a learned potential, and not DFT, 3 runs (115 to 118 atoms): 37 to 49 s each on one shared H100.", "checks of the proposed structures with the learned potential PET-MAD and D3(BJ), 3 runs (117 to 118 atoms): 34 to 205 s each on 8 vCPUs (AMD EPYC, Intel Xeon).", "search for the step's paths with the learned potential PET-MAD and D3(BJ) (118 atoms): 6,585 s on 16 vCPUs (AMD EPYC).", "searches for saddles and their ends with a learned potential, and not DFT, 3 runs (118 atoms): 46 to 259 s each on one shared H100.", "single points of a molecule or a capped cluster in HSE06-D3(BJ), ωB97M-V, r²SCAN+rVV10, in a triple-zeta basis, in PySCF, 7 runs (2 to 9 atoms): 6 to 54 s each on 8 vCPUs (AMD EPYC).", "CCSD(T) of a molecule or a capped cluster in a triple-zeta basis, with MP2 in a quadruple-zeta one, in PySCF, 4 runs (2 to 7 atoms): 6 to 47 s each on 8 vCPUs (AMD EPYC, Intel Xeon).", "CCSD(T) of a molecule or a capped cluster in a triple-zeta basis, with MP2 in a quadruple-zeta one, in PySCF, 3 runs (9 atoms): 117 to 154 s each on 16 vCPUs (AMD EPYC)."]}